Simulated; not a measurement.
{"formula": "Bi6WO12", "space_group": "R-3", "property": "effective masses", "method": {"name": "r²SCAN without spin–orbit coupling or phonons, as the bare bands' conductivity masses, averaged over each edge's carriers at 300 K", "program": "The DFT code and BoltzTraP2 26.3.1", "known_error": "Without spin–orbit coupling, masses in compounds of Tl, Pb, Bi, Po or At can be far off, and in our tests on two lead chalcogenides were about four times the measured ones or more."}, "notes": ["A carrier's mass is the harmonic mean over directions.", "The distance to the next band is the least at one k-point, among the states within 0.1 eV of the edge.", "Spin–orbit coupling on its heavy atoms can change the masses markedly.", "Coordinates of k are in the reciprocal axes of the conventional cell.", "The remaining notes are on the crystal's structure and ground state.", "With spin–orbit coupling a gap in r²SCAN is usually too narrow, so it needn't be nearer the real one than the gap without."], "caution": "Some of these results are doubtful; see the notes after them.", "structure": {"cell": {"a": 10.446, "c": 9.353}, "sites": [["Bi", "18f", 0.0466, 0.2374, 0.6599], ["W", "3a", 0, 0, 0], ["O", "18f", 0.041, 0.1686, 0.8835], ["O", "18f", 0.0394, 0.1994, 0.3861]], "relaxed_in": "r²SCAN", "starting_structure": "a calculated one from the Alexandria database"}, "values": {"electron_mass_mₑ": 1.2, "electron_masses_by_direction_mₑ": {"in the ab plane": 1.1, "along c": 1.2}, "electron_density_of_states_mass_mₑ": 2.8, "effective_density_of_conduction_states_at_300_K_per_cm3": 1.2e+20, "conduction_bottom_at": "zone-boundary point k = (0.5, 0, 0.5)", "distance_to_the_next_conduction_band_eV": 0.17, "hole_mass_mₑ": 1.2, "hole_masses_by_direction_mₑ": {"in the ab plane": 0.9, "along c": 3.5}, "hole_density_of_states_mass_mₑ": 2.4, "effective_density_of_valence_states_at_300_K_per_cm3": 9.3e+19, "valence_top_at": "zone-boundary point k = (0, 1, 0.5)", "distance_to_the_next_valence_band_eV": 0.0}, "ground_state": {"method": "r²SCAN", "program": "dft", "energy_above_hull_meV_per_atom": 13, "magnetic_order": "none"}, "notes_on_the_results": {"notes": ["Two bands meet at the valence top.", "With spin–orbit coupling the conduction bottom is at Γ, so the electrons' masses may differ from these.", "The remaining notes are on the crystal's structure and ground state.", "Without spin–orbit coupling, a wide gap in r²SCAN of an oxide of Bi is typically within about 10% of the measured edge of absorption."]}, "run_times": {"this_property": ["r²SCAN single point with band energies, 6 runs (19 atoms, 54 k-points): from 8 s (bands at 34 k-points) to 45 s (bands at 320 k-points) on 16 vCPUs, summing to 2.8 min.", "BoltzTraP2, band interpolation and Boltzmann transport (19 atoms, 5 bands, 572 irreducible k-points): 16 s on 4 vCPUs (AMD EPYC).", "Together these used 45 vCPU-minutes."]}}